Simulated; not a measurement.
{"material": "amorphous Hf₀.₈Sc₀.₂O₁.₉ on GaN", "family": "amorphous insulators on GaN and silicon carbide", "design": {"channel": "GaN", "host": "Hf", "guest": "Sc", "share": 0.2, "nitrogen": 0}, "what": "one periodic stack of amorphous Hf₀.₈Sc₀.₂O₁.₉ and GaN(0001), with two interfaces", "formula": "Ga120Hf32Sc8H18N120O85", "method": "Quenched from the melt with the learned potential PET-MAD, and partly relaxed in r²SCAN with the channel's inner planes held. The barriers use this stack's line-up, HSE06 edges for the channel, and dielectric-dependent PBE0 edges for the vibrating glass. The channel is two mirrored halves, whose backs are capped with hydrogen and face each other across a gap.", "check_against_measurements": {"summary": "Barriers for holes were compared with 18 photoemission values from three groups, mostly of simple oxides on GaN. A change of insulator within one group's values was 0.63 eV off, against 1.03 eV for predicting no change, but among the metal oxides alone it was hardly better than predicting no change. Barriers for electrons failed the same check (1.6 eV off, no better than no change), and oxynitrides, the interface's own dipole and the other properties are unchecked.", "properties": {"barrier for holes": {"bar": "missed, with an error in a change of 0.63 eV, where 0.5 was allowed and predicting no change gives 1.03", "least_change_taken_as_resolved": "0.65 eV"}}, "failed": {"barrier for electrons": "an error in a change of 1.63 eV, against a bar of 0.50 and 1.60 for predicting no change"}}, "known_limit": "Against 12 measured cases on GaN and SiC, ten of this method's conduction edges were within about 0.8 eV, as often high as low. MgO's was about 3 eV too low, and that of an oxide of Al and Ti 1.5 eV too high. So a change in the barrier for electrons between insulators was no better than predicting none.", "caveats": ["By our own rule, a cell is partly crystallised if its cations' strongest Bragg peak is over half a perfect crystal's. Glassy ones have 0.15 to 0.4 of it, and some lie between.", "The hybrid's gaps of these glasses can miss those of real films by about 2 eV either way. Silica's is 9.9 eV against a measured 8.9 (Afanas'ev and Stesmans, 2000), and MgO's barriers on GaN are 2.3 eV for holes and 0.1 for electrons, against a measured 1.2 and 2.8 (Supardan and colleagues, 2019)."], "against_photoemission": "This very pair wasn't compared. In the check's HfO₂ on GaN, the barrier for holes is 0.31 eV above the median of 2 series of measurements (whose values span 1.3 eV). This design may miss by another amount.", "quench_ps": 13.8, "partly_crystallised": false, "strongest_bragg_peak_of_the_cations": 0.263, "barriers_ev": {"electrons": 1.961, "holes": 1.124}, "r2scan_gap_at_one_k_point_ev": 2.408, "largest_force_left_ev_angstrom": 0.076, "structure_from_learned_potential": {"lattice_angstrom": [[9.567, 5.524, 0.0], [-9.567, 5.524, 0.0], [0.0, 0.0, 46.955]], "sites_fractional": [["Ga", 0.9962, 0.5019, 0.5961], ["Ga", 0.1652, 0.8361, 0.5979], ["Ga", 0.9973, 0.0046, 0.597], ["Ga", 0.1656, 0.333, 0.5967], ["Ga", 0.3366, 0.6758, 0.5963], ["Ga", 0.3323, 0.1691, 0.5989], ["Ga", 0.5012, 0.5024, 0.5986], ["Ga", 0.6688, 0.8357, 0.5965], ["Ga", 0.4972, 0.0018, 0.5969], ["Ga", 0.6645, 0.3319, 0.599], ["Ga", 0.8326, 0.665, 0.598], ["Ga", 0.8327, 0.1696, 0.597], ["N", 0.1643, 0.6692, 0.5837], ["N", 0.3308, 0.0022, 0.584], ["N", 0.1668, 0.1686, 0.5837], ["N", 0.3338, 0.5036, 0.585], ["N", 0.5027, 0.8381, 0.5834], ["N", 0.5005, 0.3352, 0.5846], ["N", 0.667, 0.666, 0.5835], ["N", 0.8331, 0.0044, 0.5832], ["N", 0.6651, 0.1678, 0.584], ["N", 0.8293, 0.4976, 0.5839], ["N", 0.9976, 0.8353, 0.5847], ["N", 0.9997, 0.3363, 0.5835], ["Ga", 0.1662, 0.6672, 0.5421], ["Ga", 0.3329, 0.0006, 0.5425], ["Ga", 0.1672, 0.1668, 0.5422], ["Ga", 0.334, 0.5004, 0.5426], ["Ga", 0.5008, 0.8343, 0.5419], ["Ga", 0.5003, 0.3336, 0.5429], ["Ga", 0.6666, 0.666, 0.5423], ["Ga", 0.8334, 0.0006, 0.5419], ["Ga", 0.6665, 0.1672, 0.5424], ["Ga", 0.8321, 0.4993, 0.5423], ["Ga", 0.9995, 0.8334, 0.5427], ["Ga", 0.9999, 0.3335, 0.542], ["N", 0.0, 0.5, 0.5286], ["N", 0.1667, 0.8333, 0.5286], ["N", 0.0, 0.0, 0.5286], ["N", 0.1667, 0.3333, 0.5286], ["N", 0.3333, 0.6667, 0.5286], ["N", 0.3333, 0.1667, 0.5286], ["N", 0.5, 0.5, 0.5286], ["N", 0.6667, 0.8333, 0.5286], ["N", 0.5, 0.0, 0.5286], ["N", 0.6667, 0.3333, 0.5286], ["N", 0.8333, 0.6667, 0.5286], ["N", 0.8333, 0.1667, 0.5286], ["Ga", 0.0, 0.5, 0.4869], ["Ga", 0.1667, 0.8333, 0.4869], ["Ga", 0.0, 0.0, 0.4869], ["Ga", 0.1667, 0.3333, 0.4869], ["Ga", 0.3333, 0.6667, 0.4869], ["Ga", 0.3333, 0.1667, 0.4869], ["Ga", 0.5, 0.5, 0.4869], ["Ga", 0.6667, 0.8333, 0.4869], ["Ga", 0.5, 0.0, 0.4869], ["Ga", 0.6667, 0.3333, 0.4869], ["Ga", 0.8333, 0.6667, 0.4869], ["Ga", 0.8333, 0.1667, 0.4869], ["N", 0.1667, 0.6667, 0.4733], ["N", 0.3333, 1.0, 0.4733], ["N", 0.1667, 0.1667, 0.4733], ["N", 0.3333, 0.5, 0.4733], ["N", 0.5, 0.8333, 0.4733], ["N", 0.5, 0.3333, 0.4733], ["N", 0.6667, 0.6667, 0.4733], ["N", 0.8333, 1.0, 0.4733], ["N", 0.6667, 0.1667, 0.4733], ["N", 0.8333, 0.5, 0.4733], ["N", 0.0, 0.8333, 0.4733], ["N", 1.0, 0.3333, 0.4733], ["Ga", 0.1667, 0.6667, 0.4316], ["Ga", 0.3333, 1.0, 0.4316], ["Ga", 0.1667, 0.1667, 0.4316], ["Ga", 0.3333, 0.5, 0.4316], ["Ga", 0.5, 0.8333, 0.4316], ["Ga", 0.5, 0.3333, 0.4316], ["Ga", 0.6667, 0.6667, 0.4316], ["Ga", 0.8333, 1.0, 0.4316], ["Ga", 0.6667, 0.1667, 0.4316], ["Ga", 0.8333, 0.5, 0.4316], ["Ga", 0.0, 0.8333, 0.4316], ["Ga", 1.0, 0.3333, 0.4316], ["N", 0.0, 0.5, 0.418], ["N", 0.1667, 0.8333, 0.418], ["N", 0.0, 0.0, 0.418], ["N", 0.1667, 0.3333, 0.418], ["N", 0.3333, 0.6667, 0.418], ["N", 0.3333, 0.1667, 0.418], ["N", 0.5, 0.5, 0.418], ["N", 0.6667, 0.8333, 0.418], ["N", 0.5, 0.0, 0.418], ["N", 0.6667, 0.3333, 0.418], ["N", 0.8333, 0.6667, 0.418], ["N", 0.8333, 0.1667, 0.418], ["Ga", 0.0, 0.5, 0.3763], ["Ga", 0.1667, 0.8333, 0.3763], ["Ga", 0.0, 0.0, 0.3763], ["Ga", 0.1667, 0.3333, 0.3763], ["Ga", 0.3333, 0.6667, 0.3763], ["Ga", 0.3333, 0.1667, 0.3763], ["Ga", 0.5, 0.5, 0.3763], ["Ga", 0.6667, 0.8333, 0.3763], ["Ga", 0.5, 0.0, 0.3763], ["Ga", 0.6667, 0.3333, 0.3763], ["Ga", 0.8333, 0.6667, 0.3763], ["Ga", 0.8333, 0.1667, 0.3763], ["N", 0.1667, 0.6667, 0.3627], ["N", 0.3333, 1.0, 0.3627], ["N", 0.1667, 0.1667, 0.3627], ["N", 0.3333, 0.5, 0.3627], ["N", 0.5, 0.8333, 0.3627], ["N", 0.5, 0.3333, 0.3627], ["N", 0.6667, 0.6667, 0.3627], ["N", 0.8333, 1.0, 0.3627], ["N", 0.6667, 0.1667, 0.3627], ["N", 0.8333, 0.5, 0.3627], ["N", 0.0, 0.8333, 0.3627], ["N", 1.0, 0.3333, 0.3627], ["H", 0.3333, 1.0, 0.3409], ["H", 0.1667, 0.1667, 0.3409], ["H", 0.3333, 0.5, 0.3409], ["H", 0.5, 0.8333, 0.3409], ["H", 0.6667, 0.6667, 0.3409], ["H", 0.6667, 0.1667, 0.3409], ["H", 0.8333, 0.5, 0.3409], ["H", 0.0, 0.8333, 0.3409], ["H", 1.0, 0.3333, 0.3409], ["Ga", 0.9986, 0.5025, 0.9993], ["Ga", 0.1668, 0.8351, 0.9988], ["Ga", 0.9965, 0.0008, 0.9996], ["Ga", 0.1716, 0.3371, 0.0019], ["Ga", 0.3366, 0.6663, 0.9995], ["Ga", 0.334, 0.1635, 0.0008], ["Ga", 0.5009, 0.5007, 0.0001], ["Ga", 0.6708, 0.8362, 0.9989], ["Ga", 0.499, 0.9987, 0.9993], ["Ga", 0.6607, 0.3282, 0.0006], ["Ga", 0.8311, 0.6667, 0.0043], ["Ga", 0.8328, 0.1696, 0.9992], ["N", 0.1674, 0.6675, 0.012], ["N", 0.3327, 0.9969, 0.0138], ["N", 0.1661, 0.165, 0.0136], ["N", 0.3367, 0.5029, 0.0148], ["N", 0.5027, 0.8341, 0.013], ["N", 0.497, 0.3324, 0.0137], ["N", 0.6644, 0.6692, 0.0146], ["N", 0.833, 0.0032, 0.0134], ["N", 0.6646, 0.163, 0.0139], ["N", 0.8306, 0.4966, 0.0142], ["N", 0.0025, 0.8372, 0.0137], ["N", 0.0016, 0.3369, 0.0127], ["Ga", 0.167, 0.6669, 0.0546], ["Ga", 0.3335, 0.9993, 0.0553], ["Ga", 0.1666, 0.166, 0.0553], ["Ga", 0.3344, 0.501, 0.0557], ["Ga", 0.5008, 0.8337, 0.0547], ["Ga", 0.4996, 0.3334, 0.0553], ["Ga", 0.6654, 0.6673, 0.0558], ["Ga", 0.8331, 0.0003, 0.055], ["Ga", 0.6662, 0.1655, 0.0552], ["Ga", 0.833, 0.4987, 0.0557], ["Ga", 0.0017, 0.8351, 0.0554], ["Ga", 0.9999, 0.3338, 0.0549], ["N", 0.0, 0.5, 0.0689], ["N", 0.1667, 0.8333, 0.0689], ["N", 0.0, 0.0, 0.0689], ["N", 0.1667, 0.3333, 0.0689], ["N", 0.3333, 0.6667, 0.0689], ["N", 0.3333, 0.1667, 0.0689], ["N", 0.5, 0.5, 0.0689], ["N", 0.6667, 0.8333, 0.0689], ["N", 0.5, 0.0, 0.0689], ["N", 0.6667, 0.3333, 0.0689], ["N", 0.8333, 0.6667, 0.0689], ["N", 0.8333, 0.1667, 0.0689], ["Ga", 0.0, 0.5, 0.1106], ["Ga", 0.1667, 0.8333, 0.1106], ["Ga", 0.0, 0.0, 0.1106], ["Ga", 0.1667, 0.3333, 0.1106], ["Ga", 0.3333, 0.6667, 0.1106], ["Ga", 0.3333, 0.1667, 0.1106], ["Ga", 0.5, 0.5, 0.1106], ["Ga", 0.6667, 0.8333, 0.1106], ["Ga", 0.5, 0.0, 0.1106], ["Ga", 0.6667, 0.3333, 0.1106], ["Ga", 0.8333, 0.6667, 0.1106], ["Ga", 0.8333, 0.1667, 0.1106], ["N", 0.1667, 0.6667, 0.1243], ["N", 0.3333, 1.0, 0.1243], ["N", 0.1667, 0.1667, 0.1243], ["N", 0.3333, 0.5, 0.1243], ["N", 0.5, 0.8333, 0.1243], ["N", 0.5, 0.3333, 0.1243], ["N", 0.6667, 0.6667, 0.1243], ["N", 0.8333, 1.0, 0.1243], ["N", 0.6667, 0.1667, 0.1243], ["N", 0.8333, 0.5, 0.1243], ["N", 0.0, 0.8333, 0.1243], ["N", 1.0, 0.3333, 0.1243], ["Ga", 0.1667, 0.6667, 0.1659], ["Ga", 0.3333, 1.0, 0.1659], ["Ga", 0.1667, 0.1667, 0.1659], ["Ga", 0.3333, 0.5, 0.1659], ["Ga", 0.5, 0.8333, 0.1659], ["Ga", 0.5, 0.3333, 0.1659], ["Ga", 0.6667, 0.6667, 0.1659], ["Ga", 0.8333, 1.0, 0.1659], ["Ga", 0.6667, 0.1667, 0.1659], ["Ga", 0.8333, 0.5, 0.1659], ["Ga", 0.0, 0.8333, 0.1659], ["Ga", 1.0, 0.3333, 0.1659], ["N", 0.0, 0.5, 0.1796], ["N", 0.1667, 0.8333, 0.1796], ["N", 0.0, 0.0, 0.1796], ["N", 0.1667, 0.3333, 0.1796], ["N", 0.3333, 0.6667, 0.1796], ["N", 0.3333, 0.1667, 0.1796], ["N", 0.5, 0.5, 0.1796], ["N", 0.6667, 0.8333, 0.1796], ["N", 0.5, 0.0, 0.1796], ["N", 0.6667, 0.3333, 0.1796], ["N", 0.8333, 0.6667, 0.1796], ["N", 0.8333, 0.1667, 0.1796], ["Ga", 0.0, 0.5, 0.2212], ["Ga", 0.1667, 0.8333, 0.2212], ["Ga", 0.0, 0.0, 0.2212], ["Ga", 0.1667, 0.3333, 0.2212], ["Ga", 0.3333, 0.6667, 0.2212], ["Ga", 0.3333, 0.1667, 0.2212], ["Ga", 0.5, 0.5, 0.2212], ["Ga", 0.6667, 0.8333, 0.2212], ["Ga", 0.5, 0.0, 0.2212], ["Ga", 0.6667, 0.3333, 0.2212], ["Ga", 0.8333, 0.6667, 0.2212], ["Ga", 0.8333, 0.1667, 0.2212], ["N", 0.1667, 0.6667, 0.2349], ["N", 0.3333, 1.0, 0.2349], ["N", 0.1667, 0.1667, 0.2349], ["N", 0.3333, 0.5, 0.2349], ["N", 0.5, 0.8333, 0.2349], ["N", 0.5, 0.3333, 0.2349], ["N", 0.6667, 0.6667, 0.2349], ["N", 0.8333, 1.0, 0.2349], ["N", 0.6667, 0.1667, 0.2349], ["N", 0.8333, 0.5, 0.2349], ["N", 0.0, 0.8333, 0.2349], ["N", 1.0, 0.3333, 0.2349], ["H", 0.3333, 1.0, 0.2566], ["H", 0.1667, 0.1667, 0.2566], ["H", 0.3333, 0.5, 0.2566], ["H", 0.5, 0.8333, 0.2566], ["H", 0.6667, 0.6667, 0.2566], ["H", 0.6667, 0.1667, 0.2566], ["H", 0.8333, 0.5, 0.2566], ["H", 0.0, 0.8333, 0.2566], ["H", 1.0, 0.3333, 0.2566], ["Hf", 0.1642, 0.5172, 0.6532], ["O", 0.0417, 0.2133, 0.9184], ["Hf", 0.9909, 0.8988, 0.8833], ["O", 0.1786, 0.0297, 0.9113], ["Hf", 0.6042, 0.2081, 0.7246], ["O", 0.8969, 0.6292, 0.7604], ["O", 0.5236, 0.9404, 0.6863], ["Hf", 0.5334, 0.7244, 0.7812], ["O", 0.4655, 0.9646, 0.96], ["O", 0.3623, 0.6896, 0.8015], ["O", 0.2349, 0.9565, 0.6877], ["O", 0.1886, 0.7113, 0.7418], ["Sc", 0.3443, 0.4979, 0.9347], ["Hf", 0.3324, 0.99, 0.9328], ["Sc", 0.1729, 0.5595, 0.8215], ["Hf", 0.8488, 0.6944, 0.8147], ["Hf", 0.1019, 0.1905, 0.8272], ["O", 0.7751, 0.5095, 0.9231], ["Hf", 0.4324, 0.892, 0.8208], ["O", 0.8755, 0.7792, 0.9181], ["O", 0.7631, 0.2985, 0.6905], ["O", 0.9902, 0.8564, 0.7938], ["O", 0.2183, 0.3479, 0.9639], ["O", 0.8339, 0.6441, 0.6374], ["O", 0.6892, 0.8574, 0.9582], ["O", 0.8869, 0.7988, 0.6839], ["O", 0.1702, 0.8529, 0.6376], ["O", 0.3507, 0.8264, 0.9119], ["O", 0.4928, 0.0993, 0.8139], ["O", 0.0196, 0.4147, 0.7533], ["O", 0.99, 0.0322, 0.9602], ["O", 0.1395, 0.0566, 0.8558], ["Hf", 0.0685, 0.9279, 0.664], ["O", 0.2822, 0.9041, 0.7927], ["Hf", 0.8643, 0.7225, 0.7251], ["O", 0.6658, 0.3176, 0.6395], ["O", 0.0766, 0.4974, 0.8599], ["O", 0.1398, 0.1864, 0.7449], ["Hf", 0.8304, 0.482, 0.6677], ["O", 0.8289, 0.6816, 0.9659], ["Hf", 0.6859, 0.6824, 0.6588], ["O", 0.9945, 0.5072, 0.6371], ["O", 0.5297, 0.6646, 0.9165], ["Hf", 0.8464, 0.0487, 0.9309], ["O", 0.597, 0.7226, 0.6922], ["O", 0.3393, 0.1933, 0.6373], ["O", 0.8806, 0.7584, 0.8533], ["O", 0.2233, 0.6692, 0.6839], ["O", 0.146, 0.3387, 0.6363], ["O", 0.1957, 0.5079, 0.9076], ["Sc", 0.6244, 0.1123, 0.884], ["Hf", 0.9761, 0.6868, 0.9373], ["O", 0.4493, 0.1148, 0.9006], ["Hf", 0.7615, 0.1078, 0.8239], ["O", 0.1883, 0.1253, 0.7956], ["O", 0.0951, 0.1009, 0.6863], ["O", 0.6695, 0.4996, 0.6806], ["Hf", 0.1101, 0.7755, 0.7704], ["Hf", 0.6826, 0.6289, 0.9346], ["O", 0.6437, 0.2916, 0.9626], ["O", 0.3631, 0.6612, 0.9607], ["O", 0.8362, 0.1908, 0.9598], ["O", 0.2622, 0.5006, 0.726], ["Hf", 0.3614, 0.1204, 0.7858], ["Hf", 0.995, 0.0102, 0.7667], ["O", 0.2838, 0.7517, 0.8484], ["O", 0.6106, 0.9191, 0.7998], ["O", 0.0644, 0.8934, 0.7414], ["Hf", 0.3133, 0.206, 0.8798], ["O", 0.0429, 0.605, 0.8], ["Hf", 0.3342, 0.8661, 0.6658], ["O", 0.6756, 0.6755, 0.7975], ["Hf", 0.8752, 0.4326, 0.7767], ["Hf", 0.1768, 0.1757, 0.9416], ["O", 0.0541, 0.3767, 0.6844], ["Hf", 0.1063, 0.5442, 0.7184], ["Sc", 0.6084, 0.3013, 0.8284], ["O", 0.6646, 0.5999, 0.7353], ["O", 0.3227, 0.6946, 0.6353], ["Sc", 0.2547, 0.1418, 0.714], ["O", 0.6979, 0.3654, 0.7521], ["O", 0.6862, 0.8222, 0.6343], ["O", 0.5191, 0.5076, 0.6384], ["O", 0.883, 0.9856, 0.8929], ["O", 0.8312, 0.1743, 0.6366], ["O", 0.5234, 0.5138, 0.9609], ["O", 0.7931, 0.2556, 0.7971], ["Hf", 0.2024, 0.671, 0.8862], ["O", 0.161, 0.3784, 0.8054], ["O", 0.8281, 0.9004, 0.7389], ["Sc", 0.2042, 0.3819, 0.7614], ["O", 0.0032, 0.0275, 0.6364], ["O", 0.7183, 0.236, 0.8508], ["O", 0.9372, 0.188, 0.8493], ["O", 0.6536, 0.0709, 0.7352], ["O", 0.9425, 0.5892, 0.7025], ["O", 0.3144, 0.1257, 0.9615], ["Sc", 0.6152, 0.4854, 0.7725], ["Hf", 0.0398, 0.3242, 0.8835], ["O", 0.6534, 0.9949, 0.9147], ["O", 0.8367, 0.2649, 0.9033], ["O", 0.7573, 0.4861, 0.8076], ["O", 0.9228, 0.0766, 0.8004], ["O", 0.3842, 0.3394, 0.6991], ["O", 0.506, 0.1772, 0.6857], ["O", 0.4903, 0.0047, 0.6364], ["O", 0.4744, 0.2984, 0.8559], ["O", 0.8017, 0.0652, 0.6849], ["O", 0.5831, 0.9735, 0.8517], ["Hf", 0.4823, 0.3258, 0.6638], ["O", 0.2007, 0.3076, 0.864], ["Hf", 0.6654, 0.917, 0.7145], ["Hf", 0.9889, 0.1803, 0.6649], ["Hf", 0.6605, 0.1265, 0.6633], ["O", 0.9718, 0.5129, 0.9588], ["O", 0.404, 0.1396, 0.7435], ["O", 0.3314, 0.3206, 0.9147], ["Sc", 0.4704, 0.5666, 0.7211], ["Hf", 0.5084, 0.8234, 0.9357], ["O", 0.1526, 0.8292, 0.9582], ["Hf", 0.8052, 0.3485, 0.9393], ["O", 0.4332, 0.5085, 0.7656], ["O", 0.0701, 0.7322, 0.8983], ["O", 0.5221, 0.7649, 0.7414], ["O", 0.4878, 0.318, 0.7948]]}, "structure_after_r2scan": {"lattice_angstrom": [[9.567, 5.524, 0.0], [-9.567, 5.524, 0.0], [0.0, 0.0, 46.955]], "sites_fractional": [["Ga", 0.9973, 0.5012, 0.5962], ["Ga", 0.1665, 0.8355, 0.598], ["Ga", 0.9983, 0.0034, 0.5972], ["Ga", 0.1666, 0.3323, 0.5967], ["Ga", 0.3374, 0.6747, 0.5963], ["Ga", 0.3333, 0.1685, 0.5989], ["Ga", 0.5026, 0.5015, 0.5986], ["Ga", 0.6699, 0.8345, 0.5968], ["Ga", 0.4983, 0.001, 0.5971], ["Ga", 0.6656, 0.331, 0.599], ["Ga", 0.8337, 0.6638, 0.5979], ["Ga", 0.8336, 0.1686, 0.597], ["N", 0.1652, 0.6687, 0.5837], ["N", 0.3321, 0.0017, 0.5841], ["N", 0.1675, 0.1677, 0.5837], ["N", 0.3352, 0.5029, 0.585], ["N", 0.5038, 0.8374, 0.5835], ["N", 0.5015, 0.3344, 0.5846], ["N", 0.6681, 0.6653, 0.5836], ["N", 0.834, 0.0034, 0.5833], ["N", 0.6662, 0.1671, 0.5841], ["N", 0.8305, 0.4967, 0.5838], ["N", 0.9988, 0.8346, 0.5848], ["N", 0.0005, 0.3356, 0.5836], ["Ga", 0.1663, 0.6673, 0.5422], ["Ga", 0.3331, 0.0006, 0.5426], ["Ga", 0.1672, 0.1667, 0.5423], ["Ga", 0.3342, 0.5004, 0.5427], ["Ga", 0.501, 0.8343, 0.5421], ["Ga", 0.5004, 0.3335, 0.543], ["Ga", 0.6668, 0.666, 0.5424], ["Ga", 0.8335, 0.0005, 0.5421], ["Ga", 0.6666, 0.167, 0.5425], ["Ga", 0.8322, 0.4992, 0.5423], ["Ga", 0.9997, 0.8334, 0.5428], ["Ga", 0.9999, 0.3335, 0.5421], ["N", 0.0, 0.5, 0.5286], ["N", 0.1667, 0.8333, 0.5286], ["N", 0.0, 0.0, 0.5286], ["N", 0.1667, 0.3333, 0.5286], ["N", 0.3333, 0.6667, 0.5286], ["N", 0.3333, 0.1667, 0.5286], ["N", 0.5, 0.5, 0.5286], ["N", 0.6667, 0.8333, 0.5286], ["N", 0.5, 0.0, 0.5286], ["N", 0.6667, 0.3333, 0.5286], ["N", 0.8333, 0.6667, 0.5286], ["N", 0.8333, 0.1667, 0.5286], ["Ga", 0.0, 0.5, 0.4869], ["Ga", 0.1667, 0.8333, 0.4869], ["Ga", 0.0, 0.0, 0.4869], ["Ga", 0.1667, 0.3333, 0.4869], ["Ga", 0.3333, 0.6667, 0.4869], ["Ga", 0.3333, 0.1667, 0.4869], ["Ga", 0.5, 0.5, 0.4869], ["Ga", 0.6667, 0.8333, 0.4869], ["Ga", 0.5, 0.0, 0.4869], ["Ga", 0.6667, 0.3333, 0.4869], ["Ga", 0.8333, 0.6667, 0.4869], ["Ga", 0.8333, 0.1667, 0.4869], ["N", 0.1667, 0.6667, 0.4733], ["N", 0.3333, 1.0, 0.4733], ["N", 0.1667, 0.1667, 0.4733], ["N", 0.3333, 0.5, 0.4733], ["N", 0.5, 0.8333, 0.4733], ["N", 0.5, 0.3333, 0.4733], ["N", 0.6667, 0.6667, 0.4733], ["N", 0.8333, 1.0, 0.4733], ["N", 0.6667, 0.1667, 0.4733], ["N", 0.8333, 0.5, 0.4733], ["N", 0.0, 0.8333, 0.4733], ["N", 1.0, 0.3333, 0.4733], ["Ga", 0.1667, 0.6667, 0.4316], ["Ga", 0.3333, 1.0, 0.4316], ["Ga", 0.1667, 0.1667, 0.4316], ["Ga", 0.3333, 0.5, 0.4316], ["Ga", 0.5, 0.8333, 0.4316], ["Ga", 0.5, 0.3333, 0.4316], ["Ga", 0.6667, 0.6667, 0.4316], ["Ga", 0.8333, 1.0, 0.4316], ["Ga", 0.6667, 0.1667, 0.4316], ["Ga", 0.8333, 0.5, 0.4316], ["Ga", 0.0, 0.8333, 0.4316], ["Ga", 1.0, 0.3333, 0.4316], ["N", 0.0, 0.5, 0.418], ["N", 0.1667, 0.8333, 0.418], ["N", 0.0, 0.0, 0.418], ["N", 0.1667, 0.3333, 0.418], ["N", 0.3333, 0.6667, 0.418], ["N", 0.3333, 0.1667, 0.418], ["N", 0.5, 0.5, 0.418], ["N", 0.6667, 0.8333, 0.418], ["N", 0.5, 0.0, 0.418], ["N", 0.6667, 0.3333, 0.418], ["N", 0.8333, 0.6667, 0.418], ["N", 0.8333, 0.1667, 0.418], ["Ga", 0.0, 0.5, 0.3763], ["Ga", 0.1667, 0.8333, 0.3763], ["Ga", 0.0, 0.0, 0.3763], ["Ga", 0.1667, 0.3333, 0.3763], ["Ga", 0.3333, 0.6667, 0.3763], ["Ga", 0.3333, 0.1667, 0.3763], ["Ga", 0.5, 0.5, 0.3763], ["Ga", 0.6667, 0.8333, 0.3763], ["Ga", 0.5, 0.0, 0.3763], ["Ga", 0.6667, 0.3333, 0.3763], ["Ga", 0.8333, 0.6667, 0.3763], ["Ga", 0.8333, 0.1667, 0.3763], ["N", 0.1667, 0.6667, 0.3627], ["N", 0.3333, 1.0, 0.3627], ["N", 0.1667, 0.1667, 0.3627], ["N", 0.3333, 0.5, 0.3627], ["N", 0.5, 0.8333, 0.3627], ["N", 0.5, 0.3333, 0.3627], ["N", 0.6667, 0.6667, 0.3627], ["N", 0.8333, 1.0, 0.3627], ["N", 0.6667, 0.1667, 0.3627], ["N", 0.8333, 0.5, 0.3627], ["N", 0.0, 0.8333, 0.3627], ["N", 1.0, 0.3333, 0.3627], ["H", 0.3333, 1.0, 0.3409], ["H", 0.1667, 0.1667, 0.3409], ["H", 0.3333, 0.5, 0.3409], ["H", 0.5, 0.8333, 0.3409], ["H", 0.6667, 0.6667, 0.3409], ["H", 0.6667, 0.1667, 0.3409], ["H", 0.8333, 0.5, 0.3409], ["H", 0.0, 0.8333, 0.3409], ["H", 1.0, 0.3333, 0.3409], ["Ga", 0.9985, 0.5003, 0.9993], ["Ga", 0.1662, 0.8328, 0.9987], ["Ga", 0.9962, 0.9996, 0.9994], ["Ga", 0.1723, 0.3349, 0.0017], ["Ga", 0.3369, 0.6644, 0.9994], ["Ga", 0.3339, 0.1611, 0.0005], ["Ga", 0.5011, 0.499, 0.9997], ["Ga", 0.6709, 0.8366, 0.9992], ["Ga", 0.4987, 0.9965, 0.9992], ["Ga", 0.6612, 0.3265, 0.0004], ["Ga", 0.8299, 0.6646, 0.0035], ["Ga", 0.8332, 0.1676, 0.9998], ["N", 0.1675, 0.6657, 0.012], ["N", 0.3325, 0.9947, 0.0138], ["N", 0.1664, 0.163, 0.0136], ["N", 0.3372, 0.501, 0.0146], ["N", 0.5021, 0.8325, 0.0132], ["N", 0.4973, 0.3305, 0.0136], ["N", 0.6645, 0.6685, 0.0142], ["N", 0.834, 0.0022, 0.0138], ["N", 0.6645, 0.1612, 0.014], ["N", 0.8308, 0.4954, 0.014], ["N", 0.0011, 0.8348, 0.0133], ["N", 0.0027, 0.3357, 0.0128], ["Ga", 0.1671, 0.6667, 0.0545], ["Ga", 0.3335, 0.9991, 0.0552], ["Ga", 0.1666, 0.1658, 0.0552], ["Ga", 0.3344, 0.5007, 0.0555], ["Ga", 0.5006, 0.8335, 0.0547], ["Ga", 0.4995, 0.3332, 0.0552], ["Ga", 0.6654, 0.6673, 0.0555], ["Ga", 0.8332, 0.0002, 0.0552], ["Ga", 0.666, 0.1652, 0.0552], ["Ga", 0.8329, 0.4986, 0.0555], ["Ga", 0.0013, 0.8348, 0.0551], ["Ga", 0.0002, 0.3338, 0.0549], ["N", 0.0, 0.5, 0.0689], ["N", 0.1667, 0.8333, 0.0689], ["N", 0.0, 0.0, 0.0689], ["N", 0.1667, 0.3333, 0.0689], ["N", 0.3333, 0.6667, 0.0689], ["N", 0.3333, 0.1667, 0.0689], ["N", 0.5, 0.5, 0.0689], ["N", 0.6667, 0.8333, 0.0689], ["N", 0.5, 0.0, 0.0689], ["N", 0.6667, 0.3333, 0.0689], ["N", 0.8333, 0.6667, 0.0689], ["N", 0.8333, 0.1667, 0.0689], ["Ga", 0.0, 0.5, 0.1106], ["Ga", 0.1667, 0.8333, 0.1106], ["Ga", 0.0, 0.0, 0.1106], ["Ga", 0.1667, 0.3333, 0.1106], ["Ga", 0.3333, 0.6667, 0.1106], ["Ga", 0.3333, 0.1667, 0.1106], ["Ga", 0.5, 0.5, 0.1106], ["Ga", 0.6667, 0.8333, 0.1106], ["Ga", 0.5, 0.0, 0.1106], ["Ga", 0.6667, 0.3333, 0.1106], ["Ga", 0.8333, 0.6667, 0.1106], ["Ga", 0.8333, 0.1667, 0.1106], ["N", 0.1667, 0.6667, 0.1243], ["N", 0.3333, 1.0, 0.1243], ["N", 0.1667, 0.1667, 0.1243], ["N", 0.3333, 0.5, 0.1243], ["N", 0.5, 0.8333, 0.1243], ["N", 0.5, 0.3333, 0.1243], ["N", 0.6667, 0.6667, 0.1243], ["N", 0.8333, 1.0, 0.1243], ["N", 0.6667, 0.1667, 0.1243], ["N", 0.8333, 0.5, 0.1243], ["N", 0.0, 0.8333, 0.1243], ["N", 1.0, 0.3333, 0.1243], ["Ga", 0.1667, 0.6667, 0.1659], ["Ga", 0.3333, 1.0, 0.1659], ["Ga", 0.1667, 0.1667, 0.1659], ["Ga", 0.3333, 0.5, 0.1659], ["Ga", 0.5, 0.8333, 0.1659], ["Ga", 0.5, 0.3333, 0.1659], ["Ga", 0.6667, 0.6667, 0.1659], ["Ga", 0.8333, 1.0, 0.1659], ["Ga", 0.6667, 0.1667, 0.1659], ["Ga", 0.8333, 0.5, 0.1659], ["Ga", 0.0, 0.8333, 0.1659], ["Ga", 1.0, 0.3333, 0.1659], ["N", 0.0, 0.5, 0.1796], ["N", 0.1667, 0.8333, 0.1796], ["N", 0.0, 0.0, 0.1796], ["N", 0.1667, 0.3333, 0.1796], ["N", 0.3333, 0.6667, 0.1796], ["N", 0.3333, 0.1667, 0.1796], ["N", 0.5, 0.5, 0.1796], ["N", 0.6667, 0.8333, 0.1796], ["N", 0.5, 0.0, 0.1796], ["N", 0.6667, 0.3333, 0.1796], ["N", 0.8333, 0.6667, 0.1796], ["N", 0.8333, 0.1667, 0.1796], ["Ga", 0.0, 0.5, 0.2212], ["Ga", 0.1667, 0.8333, 0.2212], ["Ga", 0.0, 0.0, 0.2212], ["Ga", 0.1667, 0.3333, 0.2212], ["Ga", 0.3333, 0.6667, 0.2212], ["Ga", 0.3333, 0.1667, 0.2212], ["Ga", 0.5, 0.5, 0.2212], ["Ga", 0.6667, 0.8333, 0.2212], ["Ga", 0.5, 0.0, 0.2212], ["Ga", 0.6667, 0.3333, 0.2212], ["Ga", 0.8333, 0.6667, 0.2212], ["Ga", 0.8333, 0.1667, 0.2212], ["N", 0.1667, 0.6667, 0.2349], ["N", 0.3333, 1.0, 0.2349], ["N", 0.1667, 0.1667, 0.2349], ["N", 0.3333, 0.5, 0.2349], ["N", 0.5, 0.8333, 0.2349], ["N", 0.5, 0.3333, 0.2349], ["N", 0.6667, 0.6667, 0.2349], ["N", 0.8333, 1.0, 0.2349], ["N", 0.6667, 0.1667, 0.2349], ["N", 0.8333, 0.5, 0.2349], ["N", 0.0, 0.8333, 0.2349], ["N", 1.0, 0.3333, 0.2349], ["H", 0.3333, 1.0, 0.2566], ["H", 0.1667, 0.1667, 0.2566], ["H", 0.3333, 0.5, 0.2566], ["H", 0.5, 0.8333, 0.2566], ["H", 0.6667, 0.6667, 0.2566], ["H", 0.6667, 0.1667, 0.2566], ["H", 0.8333, 0.5, 0.2566], ["H", 0.0, 0.8333, 0.2566], ["H", 1.0, 0.3333, 0.2566], ["Hf", 0.1665, 0.5153, 0.6531], ["O", 0.0458, 0.2112, 0.9183], ["Hf", 0.9908, 0.8922, 0.8834], ["O", 0.1765, 0.0209, 0.9115], ["Hf", 0.6075, 0.2037, 0.7245], ["O", 0.8997, 0.623, 0.7608], ["O", 0.5264, 0.9335, 0.6861], ["Hf", 0.5366, 0.7171, 0.7813], ["O", 0.4641, 0.9591, 0.9602], ["O", 0.3659, 0.6821, 0.8016], ["O", 0.2375, 0.9533, 0.6879], ["O", 0.1926, 0.7044, 0.7421], ["Sc", 0.3444, 0.4911, 0.9345], ["Hf", 0.3301, 0.9803, 0.9326], ["Sc", 0.1778, 0.5532, 0.8215], ["Hf", 0.8532, 0.6889, 0.8145], ["Hf", 0.1052, 0.1837, 0.8268], ["O", 0.7774, 0.4969, 0.9215], ["Hf", 0.4361, 0.8851, 0.8205], ["O", 0.8709, 0.7649, 0.9172], ["O", 0.7657, 0.2941, 0.6902], ["O", 0.9951, 0.8512, 0.7939], ["O", 0.2208, 0.3413, 0.964], ["O", 0.8365, 0.6415, 0.6371], ["O", 0.6892, 0.8662, 0.9593], ["O", 0.8906, 0.7954, 0.6837], ["O", 0.1725, 0.8512, 0.6376], ["O", 0.3502, 0.8181, 0.9123], ["O", 0.4956, 0.093, 0.8147], ["O", 0.0243, 0.4093, 0.7534], ["O", 0.9892, 0.0286, 0.9601], ["O", 0.1413, 0.0489, 0.856], ["Hf", 0.0725, 0.9268, 0.6642], ["O", 0.2875, 0.8982, 0.7923], ["Hf", 0.87, 0.7156, 0.7248], ["O", 0.6678, 0.316, 0.6393], ["O", 0.0785, 0.4909, 0.8598], ["O", 0.1463, 0.1807, 0.7452], ["Hf", 0.8331, 0.478, 0.6677], ["O", 0.8238, 0.6685, 0.9649], ["Hf", 0.6896, 0.6796, 0.6588], ["O", 0.9962, 0.5046, 0.6371], ["O", 0.532, 0.6577, 0.917], ["Hf", 0.8461, 0.0506, 0.9303], ["O", 0.5995, 0.7178, 0.6922], ["O", 0.3415, 0.19, 0.6374], ["O", 0.8822, 0.7545, 0.853], ["O", 0.2256, 0.666, 0.6839], ["O", 0.1482, 0.3369, 0.6362], ["O", 0.1994, 0.5027, 0.9073], ["Sc", 0.6224, 0.1026, 0.8834], ["Hf", 0.9756, 0.6792, 0.9369], ["O", 0.4455, 0.1049, 0.9004], ["Hf", 0.7644, 0.1008, 0.8236], ["O", 0.1944, 0.1192, 0.7959], ["O", 0.0999, 0.1, 0.6863], ["O", 0.6731, 0.4967, 0.6805], ["Hf", 0.1142, 0.7687, 0.7706], ["Hf", 0.6801, 0.6097, 0.9329], ["O", 0.6462, 0.289, 0.9625], ["O", 0.3648, 0.6551, 0.9609], ["O", 0.8399, 0.1902, 0.9606], ["O", 0.2669, 0.4949, 0.7259], ["Hf", 0.3672, 0.1146, 0.7859], ["Hf", 0.9991, 0.003, 0.7664], ["O", 0.2891, 0.7451, 0.8485], ["O", 0.6139, 0.9124, 0.7995], ["O", 0.067, 0.8853, 0.7414], ["Hf", 0.3151, 0.1978, 0.8799], ["O", 0.0478, 0.5995, 0.8001], ["Hf", 0.3371, 0.8632, 0.666], ["O", 0.6809, 0.6702, 0.797], ["Hf", 0.8794, 0.4268, 0.7767], ["Hf", 0.1763, 0.1686, 0.9412], ["O", 0.0561, 0.3747, 0.6843], ["Hf", 0.1114, 0.538, 0.7186], ["Sc", 0.6128, 0.2968, 0.8287], ["O", 0.67, 0.5935, 0.7351], ["O", 0.3239, 0.6921, 0.6352], ["Sc", 0.2602, 0.1381, 0.7141], ["O", 0.7036, 0.3597, 0.752], ["O", 0.6875, 0.8193, 0.6346], ["O", 0.5225, 0.5043, 0.6383], ["O", 0.8853, 0.9799, 0.8936], ["O", 0.8335, 0.1719, 0.6366], ["O", 0.5248, 0.507, 0.9608], ["O", 0.7975, 0.2504, 0.7973], ["Hf", 0.204, 0.6642, 0.8859], ["O", 0.1655, 0.3718, 0.8054], ["O", 0.8317, 0.8964, 0.7389], ["Sc", 0.21, 0.3766, 0.7615], ["O", 0.0049, 0.025, 0.6365], ["O", 0.7221, 0.2297, 0.8511], ["O", 0.94, 0.1807, 0.849], ["O", 0.6558, 0.0658, 0.7348], ["O", 0.9451, 0.5848, 0.7026], ["O", 0.3126, 0.1179, 0.9616], ["Sc", 0.6212, 0.4806, 0.7724], ["Hf", 0.0434, 0.3171, 0.8827], ["O", 0.6509, 0.9861, 0.914], ["O", 0.8372, 0.2482, 0.9043], ["O", 0.7624, 0.4803, 0.8076], ["O", 0.927, 0.0699, 0.8001], ["O", 0.3912, 0.3359, 0.6993], ["O", 0.5086, 0.1713, 0.6854], ["O", 0.4932, 0.002, 0.6364], ["O", 0.4773, 0.2928, 0.8564], ["O", 0.8055, 0.0613, 0.685], ["O", 0.5865, 0.9658, 0.8514], ["Hf", 0.4874, 0.322, 0.6635], ["O", 0.2028, 0.3006, 0.8637], ["Hf", 0.6697, 0.9117, 0.7147], ["Hf", 0.992, 0.1775, 0.665], ["Hf", 0.6632, 0.1198, 0.6637], ["O", 0.9717, 0.5065, 0.9588], ["O", 0.4091, 0.1357, 0.7436], ["O", 0.3331, 0.3136, 0.9148], ["Sc", 0.4763, 0.5615, 0.7211], ["Hf", 0.5107, 0.817, 0.9358], ["O", 0.1494, 0.8215, 0.9584], ["Hf", 0.8069, 0.3407, 0.9392], ["O", 0.438, 0.5026, 0.7655], ["O", 0.0723, 0.7258, 0.8983], ["O", 0.5283, 0.7598, 0.7416], ["O", 0.4948, 0.3117, 0.7947]]}, "definitions": "The barrier for holes is the channel's valence edge less the insulator's, and that for electrons is the insulator's conduction edge less the channel's. By our own rule, the glass's valence edge passes over one filled level for every 20 anions, which in oxides usually puts it 0.2 to 0.7 eV under the highest, and with nitrogen can put it further. Its conduction edge passes over up to as many empty levels that are spread over fewer than ten atoms.", "run_times": ["r²SCAN and HSE06 on the channel's crystal (4 atoms): 11 s on 16 vCPUs (Intel Xeon).", "melt, quench and vibrations of the glass with PET-MAD, 6 runs (87 atoms): 2,039 to 2,196 s each on 4 vCPUs (AMD EPYC).", "r²SCAN relaxation of the glass in the DFT code, 6 runs (87 atoms): 123 to 295 s each on 16 vCPUs (AMD EPYC, Intel Xeon).", "levels of the glass in the DFT code, once with HSE06 and twice with dielectric-dependent PBE0, 6 runs (87 atoms): 292 to 955 s each on 16 vCPUs (AMD EPYC, Intel Xeon).", "melt and quench of the insulator on the channel with PET-MAD, 10 runs (293 atoms): 838 to 5,181 s each on 16 vCPUs (AMD EPYC, Intel Xeon).", "r²SCAN relaxation of the stack in the DFT code, 10 runs (383 atoms): 419 to 1,387 s each on 16 vCPUs (AMD EPYC, Intel Xeon)."]}